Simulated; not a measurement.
{"formula": "Bi3AsO7", "space_group": "C222_1", "property": "relaxed structure and formation energy", "method": {"name": "r²SCAN", "program": "dft", "known_error": "On oxides and halides in our tests, it missed measured formation enthalpies by 0.07 eV per atom and volumes by 1% on average. Its competing phases and elements may have used any of our builds. Put on one zero, their energies agreed within 0.13 meV per atom in nine of ten, but about one magnetic run in fifty ended in another state."}, "notes": ["A learned potential took the relaxation's first steps, and DFT finished it. No distortion of lower symmetry was looked for, except any that an order of spins or orbitals brings, so the crystal may be unstable against one.", "The values with spin–orbit coupling rest on a further run, with no atom moved. All the others leave it out. In our tests on four compounds of Pb, formation energies lay 0.12 eV per atom below measured enthalpies on average without the coupling, and 0.03 below with it.", "The hull is built from a list of measured and predicted phases of these elements, in the same method. Most of those were relaxed by a learned potential and then loosely by DFT, which in a few left the potential's cell as it was.", "Without spin–orbit coupling, which lowers free atoms of Tl, Pb, Bi and Po, the cohesive energy is too high.", "A label such as Bi1 counts that element's sites, in the structure's order.", "The formation energy is relative to rhombohedral Bi, black As (not its usual form) and O₂ molecules.", "With spin–orbit coupling a gap in r²SCAN is usually too narrow, so it needn't be nearer the real one than the gap without."], "structure": {"cell": {"a": 7.668, "b": 10.737, "c": 7.44}, "sites": [["Bi", "4a", 0.0446, 0, 0], ["Bi", "8c", 0.2356, 0.264, 0.76], ["As", "4a", 0.5025, 0, 0], ["O", "4b", 0, 0.1322, 0.25], ["O", "4b", 0, 0.5514, 0.25], ["O", "4b", 0, 0.8634, 0.25], ["O", "8c", 0.1596, 0.3779, 0.0361], ["O", "8c", 0.1859, 0.387, 0.4686]], "relaxed_in": "r²SCAN", "before_relaxation": {"source": "a calculated one from the Alexandria database", "space_group": "C222_1", "cell": {"a": 7.75, "b": 10.818, "c": 7.538}, "sites": [["Bi", "4a", 0.0444, 0, 0], ["Bi", "8c", 0.2344, 0.2662, 0.7598], ["As", "4a", 0.5026, 0, 0], ["O", "4b", 0, 0.131, 0.25], ["O", "4b", 0, 0.5533, 0.25], ["O", "4b", 0, 0.8625, 0.25], ["O", "8c", 0.1616, 0.3771, 0.0348], ["O", "8c", 0.1868, 0.3857, 0.4711]]}}, "values": {"formation_energy_eV_per_atom": -1.253, "energy_above_hull_meV_per_atom": 121, "cohesive_energy_eV_per_atom": 3.94, "band_gap_eV": 2.18, "gap_is_direct": false, "least_direct_gap_eV": 2.52, "density_g_per_cm3": 8.82, "volume_Å3_per_atom": 13.92, "magnetic_order": "none", "formation_energy_with_spin_orbit_eV_per_atom": -1.112, "band_gap_with_spin_orbit_eV": 1.9, "least_direct_gap_with_spin_orbit_eV": 2.12, "dimensions_of_bonding": 3, "is_polar": false, "nearest_neighbours_Å": {"As–O": 1.8, "Bi–O": 2.27}, "neighbours": {"Bi1": "6 O (2 at 2.36, 2 at 2.39 and 2 at 2.41 Å)", "Bi2": "7 O at 2.27 to 2.68 Å", "As": "6 O (2 at 1.80, 2 at 1.90 and 2 at 1.94 Å) [AsO₆ octahedron, angles 81 to 96°]", "O1 and O3": "4 Bi at 2.27 to 2.39 Å", "O2": "2 As at 1.94 Å (147° apart) and 2 Bi at 2.68 Å", "O4": "1 As at 1.80 Å and 2 Bi at 2.40 and 2.46 Å", "O5": "1 As at 1.90 Å and 3 Bi (1 at 2.32, 1 at 2.41 and 1 at 2.57 Å)"}, "shortest_distances_of_other_pairs_Å": {"Bi–Bi": 3.61}, "lowest_mixture_of_other_formulas": [{"formula": "Bi24O33(AsO4)2", "space_group": "P222", "share_of_atoms": 0.554, "formation_energy_eV_per_atom": -1.328, "structure_is_by_analogy": true}, {"formula": "BiAsO4", "space_group": "I4_1/a", "share_of_atoms": 0.446, "formation_energy_eV_per_atom": -1.43, "structure_is_from": "the Materials Project"}], "energy_above_that_mixture_meV_per_atom": 121}, "notes_on_the_results": {"notes": ["Through its 6 O, Bi1 shares edges with 6 Bi and 1 As, and corners with 4 Bi (Bi–O–Bi 113 to 121°). Through its 7 O, Bi2 shares edges with 5 Bi and 2 As, and corners with 3 Bi and 2 As. Through its 6 O, As shares edges with 5 Bi, and corners with 4 Bi and 2 As (As–O–As 147°).", "Another structure of this formula, one built by analogy with a form of Bi₃SbO₇, in space group P-1, lies 58 meV per atom below the crystal. That structure has a formation energy of −1.310 eV per atom and 14.2 Å³ per atom, and is listed with 22 atoms in its primitive cell. On its own mesh of k-points, that structure's gap is 2.7 eV in r²SCAN.", "No moments survive from a start with parallel spins.", "The band gap is indirect, from a point near k = (0, 0.33, 0) to the zone-boundary point k = (0, 1, 0). The least direct gap lies at a point near k = (0, 0, 0.42). Here k is in the reciprocal axes of the conventional cell.", "Without spin–orbit coupling, a wide gap in r²SCAN of an oxide of Bi is typically within about 10% of the measured edge of absorption."]}, "run_times": {"relaxation_and_ground_state": ["The learned potential PET-MAD, first guess at the structure, which DFT may not use (22 atoms): 14 s on 4 vCPUs (AMD EPYC).", "r²SCAN single point, 3 runs (22 atoms): from 12 s (3×3×3 k-mesh) to 43 s (128 k-points) on 4 vCPUs (Intel Xeon), summing to 79 s.", "r²SCAN relaxation (22 atoms, 36 k-points, 7 steps): 8 s on 16 vCPUs (AMD EPYC).", "r²SCAN single point with band energies (22 atoms, 36 k-points, bands at 53 k-points): 8 s on 16 vCPUs (AMD EPYC).", "r²SCAN single point with band energies, 2 runs (22 atoms, 36 k-points): 26 s (bands at 7 k-points) and 36 s (bands at 22 k-points) on 4 vCPUs (Intel Xeon).", "r²SCAN+SOC single point with band energies, 2 runs (22 atoms, 3×3×3 k-mesh): 15 s (bands at 13 k-points) and 57 s (with a search for the band edges over many further k-points) on 16 vCPUs.", "Together these used 34 vCPU-minutes."]}}